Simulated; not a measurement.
{"series": "Al0.75Sc0.25N with 4 Y on cation sites, in a cell of 48 formula units, as a film", "what_changes": "the strain", "about": "These values are gathered from the members' own records, and the series may have further members that aren't given here. A pair of members is compared in the methods that have both. The methods disagree on it if two put it in opposite orders, each by more than any stated margin, and it's otherwise too close to tell if one is within that margin. Signs are counted likewise. A percentage is null where the mean size is within the margin. Agreement between methods doesn't show that they're right.", "quantities": [{"quantity": "the wurtzite phase's gap, in eV", "methods_and_checks": ["DFT, from structures that the learned potential PET-MAD proposed. Each semilocal functional has its own relaxations, and any other method is a single point on those of r²SCAN+rVV10. A film is a bulk cell, strained from its own composition's stress-free wurtzite phase. The gap counts a defect's level. The nearest checks against measurements follow. The HSE06 gap, against AlScN, AlBN, AlYN and ZnMgO films: 12% off on 13 values (mark 10%); the changes are 39% off; 7 of 8 go the right way. This missed our marks."], "members": [{"member": "-3%", "r²SCAN+rVV10": 3.71, "r²SCAN": 3.74, "PBEsol": 3.28, "LDA": 3.26, "HSE06": 4.6}, {"member": "-2%", "r²SCAN+rVV10": 3.72, "r²SCAN": 3.75, "PBEsol": 3.29, "LDA": 3.25, "HSE06": 4.63}, {"member": "-1%", "r²SCAN+rVV10": 3.7, "r²SCAN": 3.72, "PBEsol": 3.25, "LDA": 3.22, "HSE06": 4.58}, {"member": "0%", "r²SCAN+rVV10": 3.63, "r²SCAN": 3.66, "PBEsol": 3.17, "LDA": 3.13, "HSE06": 4.5}, {"member": "1%", "r²SCAN+rVV10": 3.52, "r²SCAN": 3.56, "PBEsol": 3.02, "LDA": 2.98, "HSE06": 4.36}, {"member": "2%", "r²SCAN+rVV10": 3.31, "r²SCAN": 3.36, "PBEsol": 2.79, "LDA": 2.73, "HSE06": 4.14}, {"member": "3%", "r²SCAN+rVV10": 3.08, "r²SCAN": 3.14, "PBEsol": 2.54, "LDA": 2.48, "HSE06": 3.91}], "agreement": {"margin": 0.03, "all methods": {"on_each_member's_sign": {"agree": 7, "disagree": 0}, "on_each_pair's_order": {"agree": 18, "disagree": 0, "too_close_to_tell": 3}}, "r²SCAN against r²SCAN+rVV10": {"on_each_member's_sign": {"agree": 7, "disagree": 0}, "on_each_pair's_order": {"agree": 18, "disagree": 0, "too_close_to_tell": 3}, "mean_difference": 0.0371, "mean_absolute_difference_as_percent_of_the_mean_size": 1.1, "mean_absolute_difference_in_changes_between_members_as_percent_of_their_mean_size": 5.9}, "PBEsol against r²SCAN+rVV10": {"on_each_member's_sign": {"agree": 7, "disagree": 0}, "on_each_pair's_order": {"agree": 18, "disagree": 0, "too_close_to_tell": 3}, "mean_difference": -0.476, "mean_absolute_difference_as_percent_of_the_mean_size": 13.5, "mean_absolute_difference_in_changes_between_members_as_percent_of_their_mean_size": 19.3}, "LDA against r²SCAN+rVV10": {"on_each_member's_sign": {"agree": 7, "disagree": 0}, "on_each_pair's_order": {"agree": 18, "disagree": 0, "too_close_to_tell": 3}, "mean_difference": -0.517, "mean_absolute_difference_as_percent_of_the_mean_size": 14.7, "mean_absolute_difference_in_changes_between_members_as_percent_of_their_mean_size": 25.2}, "HSE06 against r²SCAN+rVV10": {"on_each_member's_sign": {"agree": 7, "disagree": 0}, "on_each_pair's_order": {"agree": 18, "disagree": 0, "too_close_to_tell": 3}, "mean_difference": 0.864, "mean_absolute_difference_as_percent_of_the_mean_size": 24.5, "mean_absolute_difference_in_changes_between_members_as_percent_of_their_mean_size": 13.8}}}, {"quantity": "the barrier to uniform reversal by the layered hexagonal structure, in meV per formula unit", "methods_and_checks": ["DFT, from structures that the learned potential PET-MAD proposed. Each semilocal functional has its own relaxations, and any other method is a single point on those of r²SCAN+rVV10. A film is a bulk cell, strained from its own composition's stress-free wurtzite phase. A barrier is its top over the starting state, so it leaves out the larger climb from any lower structure on the way. Barriers have no measured values. The nearest checks against measurements follow, for r²SCAN+rVV10. The steepest slope of a uniform reversal's energy against its polarisation, in stress-free cells, against alloy films' coercive fields: 4.0 times as large on 9 values (mark 50%). This missed our marks. In clamped AlScN it's 6 times. Films switch by nuclei and moving walls. That slope's relative changes, against those of coercive fields: the changes are 39% off; 12 of 14 go the right way. This met our marks."], "members": [{"member": "-3%", "note": "Its own record lists a doubt. In LDA the band by the layered hexagonal structure settled on another way than in r²SCAN+rVV10, so its top (409.2 meV per formula unit) isn't counted as this route's barrier.", "r²SCAN+rVV10": 502.3, "r²SCAN": 505.1, "PBEsol": 452.8, "HSE06": 493.8}, {"member": "-2%", "r²SCAN+rVV10": 419.7, "r²SCAN": 425.6, "PBEsol": 371.2, "LDA": 374.8, "HSE06": 412.7}, {"member": "-1%", "r²SCAN+rVV10": 343.6, "r²SCAN": 351.1, "PBEsol": 296.7, "LDA": 297.5, "HSE06": 338.0}, {"member": "0%", "r²SCAN+rVV10": 275.1, "r²SCAN": 283.7, "PBEsol": 230.3, "LDA": 228.8, "HSE06": 270.7}, {"member": "1%", "r²SCAN+rVV10": 214.0, "r²SCAN": 223.3, "PBEsol": 171.8, "LDA": 168.5, "HSE06": 210.6}, {"member": "2%", "r²SCAN+rVV10": 159.5, "r²SCAN": 169.1, "PBEsol": 120.4, "LDA": 115.8, "HSE06": 156.9}, {"member": "3%", "r²SCAN+rVV10": 111.1, "r²SCAN": 120.6, "PBEsol": 75.9, "LDA": 70.6, "HSE06": 109.3}], "agreement": {"margin": 2.0, "all methods": {"on_each_member's_sign": {"agree": 7, "disagree": 0}, "on_each_pair's_order": {"agree": 21, "disagree": 0}}, "r²SCAN against r²SCAN+rVV10": {"on_each_member's_sign": {"agree": 7, "disagree": 0}, "on_each_pair's_order": {"agree": 21, "disagree": 0}, "mean_difference": 7.6, "mean_absolute_difference_as_percent_of_the_mean_size": 2.6, "mean_absolute_difference_in_changes_between_members_as_percent_of_their_mean_size": 1.6}, "PBEsol against r²SCAN+rVV10": {"on_each_member's_sign": {"agree": 7, "disagree": 0}, "on_each_pair's_order": {"agree": 21, "disagree": 0}, "mean_difference": -43.7, "mean_absolute_difference_as_percent_of_the_mean_size": 15.1, "mean_absolute_difference_in_changes_between_members_as_percent_of_their_mean_size": 3.6}, "HSE06 against r²SCAN+rVV10": {"on_each_member's_sign": {"agree": 7, "disagree": 0}, "on_each_pair's_order": {"agree": 21, "disagree": 0}, "mean_difference": -4.76, "mean_absolute_difference_as_percent_of_the_mean_size": 1.6, "mean_absolute_difference_in_changes_between_members_as_percent_of_their_mean_size": 1.7}, "LDA against r²SCAN+rVV10": {"on_each_member's_sign": {"agree": 6, "disagree": 0}, "on_each_pair's_order": {"agree": 15, "disagree": 0}, "mean_difference": -44.5, "mean_absolute_difference_as_percent_of_the_mean_size": 17.5, "mean_absolute_difference_in_changes_between_members_as_percent_of_their_mean_size": 1.7}}}, {"quantity": "the barrier on the lowest free path found, in meV per formula unit", "methods_and_checks": ["DFT, from structures that the learned potential PET-MAD proposed. Each semilocal functional has its own relaxations, and any other method is a single point on those of r²SCAN+rVV10. A film is a bulk cell, strained from its own composition's stress-free wurtzite phase. A barrier is its top over the starting state, so it leaves out the larger climb from any lower structure on the way. On a free path the rows of atoms needn't reverse in step, so its barrier depends on the cell's size. The main method is r²SCAN+rVV10. The other methods have only the saddle that is highest in the main one. Barriers have no measured values. The nearest checks against measurements follow, for r²SCAN+rVV10. The steepest slope of a uniform reversal's energy against its polarisation, in stress-free cells, against alloy films' coercive fields: 4.0 times as large on 9 values (mark 50%). This missed our marks. In clamped AlScN it's 6 times. Films switch by nuclei and moving walls. That slope's relative changes, against those of coercive fields: the changes are 39% off; 12 of 14 go the right way. This met our marks."], "members": [{"member": "-3%", "r²SCAN+rVV10": 68.7, "r²SCAN": 65.9, "PBEsol": 66.1, "LDA": 68.2, "HSE06": 65.4}, {"member": "-2%", "r²SCAN+rVV10": 69.0, "r²SCAN": 65.1, "PBEsol": 67.9, "LDA": 71.3, "HSE06": 64.9}, {"member": "-1%", "r²SCAN+rVV10": 66.3, "r²SCAN": 63.0, "PBEsol": 63.2, "LDA": 66.0, "HSE06": 62.1}, {"member": "0%", "r²SCAN+rVV10": 65.4, "r²SCAN": 62.4, "PBEsol": 62.0, "LDA": 64.8, "HSE06": 61.6}, {"member": "1%", "r²SCAN+rVV10": 60.4, "r²SCAN": 58.2, "PBEsol": 56.0, "LDA": 58.3, "HSE06": 56.6}, {"member": "2%", "r²SCAN+rVV10": 53.5, "r²SCAN": 52.3, "PBEsol": 48.4, "LDA": 49.6, "HSE06": 50.6}, {"member": "3%", "r²SCAN+rVV10": 45.4, "r²SCAN": 45.2, "PBEsol": 37.4, "LDA": 37.2, "HSE06": 43.2}], "agreement": {"margin": 2.0, "all methods": {"on_each_member's_sign": {"agree": 7, "disagree": 0}, "on_each_pair's_order": {"agree": 19, "disagree": 0, "too_close_to_tell": 2}}, "r²SCAN against r²SCAN+rVV10": {"on_each_member's_sign": {"agree": 7, "disagree": 0}, "on_each_pair's_order": {"agree": 19, "disagree": 0, "too_close_to_tell": 2}, "mean_difference": -2.37, "mean_absolute_difference_as_percent_of_the_mean_size": 3.9, "mean_absolute_difference_in_changes_between_members_as_percent_of_their_mean_size": 15.0}, "PBEsol against r²SCAN+rVV10": {"on_each_member's_sign": {"agree": 7, "disagree": 0}, "on_each_pair's_order": {"agree": 19, "disagree": 0, "too_close_to_tell": 2}, "mean_difference": -3.96, "mean_absolute_difference_as_percent_of_the_mean_size": 6.5, "mean_absolute_difference_in_changes_between_members_as_percent_of_their_mean_size": 25.2}, "LDA against r²SCAN+rVV10": {"on_each_member's_sign": {"agree": 7, "disagree": 0}, "on_each_pair's_order": {"agree": 19, "disagree": 0, "too_close_to_tell": 2}, "mean_difference": -1.9, "mean_absolute_difference_as_percent_of_the_mean_size": 4.2, "mean_absolute_difference_in_changes_between_members_as_percent_of_their_mean_size": 37.6}, "HSE06 against r²SCAN+rVV10": {"on_each_member's_sign": {"agree": 7, "disagree": 0}, "on_each_pair's_order": {"agree": 19, "disagree": 0, "too_close_to_tell": 2}, "mean_difference": -3.47, "mean_absolute_difference_as_percent_of_the_mean_size": 5.7, "mean_absolute_difference_in_changes_between_members_as_percent_of_their_mean_size": 8.3}}}, {"quantity": "the polarisation that reverses by the layered hexagonal structure, in μC/cm²", "methods_and_checks": ["DFT, from structures that the learned potential PET-MAD proposed. Each semilocal functional has its own relaxations, and any other method is a single point on those of r²SCAN+rVV10. A film is a bulk cell, strained from its own composition's stress-free wurtzite phase. The nearest checks against measurements follow, for r²SCAN+rVV10. The polarisation, against the remanent one of AlScN, AlBN, AlYN, AlGdN, GaScN and ZnMgO films: 7% off on 15 values (mark 10%); the changes are 37% off; 6 of 6 go the right way. This met our marks."], "members": [{"member": "-3%", "r²SCAN+rVV10": 126.9, "r²SCAN": 126.9, "PBEsol": 126.0, "LDA": 127.6}, {"member": "-2%", "r²SCAN+rVV10": 121.1, "r²SCAN": 121.2, "PBEsol": 120.0, "LDA": 121.3}, {"member": "-1%", "r²SCAN+rVV10": 115.1, "r²SCAN": 115.3, "PBEsol": 113.7, "LDA": 114.7}, {"member": "0%", "r²SCAN+rVV10": 108.8, "r²SCAN": 109.3, "PBEsol": 107.0, "LDA": 107.7}, {"member": "1%", "r²SCAN+rVV10": 102.3, "r²SCAN": 103.0, "PBEsol": 99.9, "LDA": 100.3}, {"member": "2%", "r²SCAN+rVV10": 95.4, "r²SCAN": 96.4, "PBEsol": 92.2, "LDA": 92.1}, {"member": "3%", "r²SCAN+rVV10": 87.9, "r²SCAN": 89.4, "PBEsol": 83.4, "LDA": 82.6}], "agreement": {"margin": 0.3, "all methods": {"on_each_member's_sign": {"agree": 7, "disagree": 0}, "on_each_pair's_order": {"agree": 21, "disagree": 0}}, "r²SCAN against r²SCAN+rVV10": {"on_each_member's_sign": {"agree": 7, "disagree": 0}, "on_each_pair's_order": {"agree": 21, "disagree": 0}, "mean_difference": 0.571, "mean_absolute_difference_as_percent_of_the_mean_size": 0.5, "mean_absolute_difference_in_changes_between_members_as_percent_of_their_mean_size": 3.8}, "PBEsol against r²SCAN+rVV10": {"on_each_member's_sign": {"agree": 7, "disagree": 0}, "on_each_pair's_order": {"agree": 21, "disagree": 0}, "mean_difference": -2.19, "mean_absolute_difference_as_percent_of_the_mean_size": 2.0, "mean_absolute_difference_in_changes_between_members_as_percent_of_their_mean_size": 8.8}, "LDA against r²SCAN+rVV10": {"on_each_member's_sign": {"agree": 7, "disagree": 0}, "on_each_pair's_order": {"agree": 21, "disagree": 0}, "mean_difference": -1.6, "mean_absolute_difference_as_percent_of_the_mean_size": 1.7, "mean_absolute_difference_in_changes_between_members_as_percent_of_their_mean_size": 14.7}}}]}